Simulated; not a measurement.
{"formula": "Li4InAsO6", "space_group": "C2", "property": "point defect", "of": {"defect": "O vacancy", "site": ["O", "4c", 0.2222, 0.1524, 0.2791]}, "method": {"name": "HSE06 supercell at one k-point, with the atoms held where r²SCAN left them after a search in PBEsol, and corrected for its size", "program": "VASP 6.6.1, with our DFT code for the band gap and the permittivities, and pydefect 0.10.1 for the correction", "known_error": "Seven anion vacancies' levels were 0.5 eV from measured ones on average."}, "notes": ["The remaining notes are on the crystal's structure and ground state.", "The gap in r²SCAN is typically 20 to 30% too narrow, by our tests."], "caution": "Some of these results are doubtful; see the notes after them.", "values": {"host_band_gap_eV": 4.89, "stable_charges": [2, 0, -2], "further_charges_may_be_stable": true, "transition_levels": [{"charges": "+2/0", "above_valence_band_eV": 2.71, "below_conduction_band_eV": 2.18}, {"charges": "0/-2", "above_valence_band_eV": 4.37, "below_conduction_band_eV": 0.52}]}, "structure": {"cell": {"a": 5.172, "b": 9.079, "c": 5.083, "beta": 109.05}, "sites": [["Li", "2a", 0, 0, 0], ["Li", "2a", 0, 0.2927, 0], ["Li", "2a", 0, 0.6666, 0], ["Li", "2b", 0, 0.819, 0.5], ["In", "2b", 0, 0.4836, 0.5], ["As", "2b", 0, 0.152, 0.5], ["O", "4c", 0.218, 0.0094, 0.729], ["O", "4c", 0.2222, 0.1524, 0.2791], ["O", "4c", 0.2166, 0.2977, 0.7289]], "relaxed_in": "r²SCAN", "starting_structure": "a calculated one from the Open Quantum Materials Database"}, "ground_state": {"method": "r²SCAN", "program": "our DFT code", "energy_above_hull_meV_per_atom": 89, "magnetic_order": "none"}, "notes_on_the_results": {"notes": ["Charges from +2 to −2 were calculated, in a supercell of 96 atoms whose images lie 10.2 Å apart. There, at one mean-value k-point, away from Γ, VASP relaxed 13 defect structures with PBEsol, and then, with r²SCAN, the best at each charge that the defect held. A relaxation stops, often at its first step in the second functional, once it is predicted to gain under 4 meV more in the first or 8 meV in the second, and that gain is counted. One that runs out of steps may have up to 50 meV left. The size correction (after Kumagai and Oba) uses a static permittivity of 12.1 to 18.3 by axis. Of three sites it is on the one that is lowest at a charge of +2, by 0.15 and 0.25 eV in PBEsol. Its other charges were started only there, and on another site its levels may differ.", "VASP then ran HSE06 on five of the defect's structures and on the perfect cell, with the atoms held. Those are the states that were stable in r²SCAN or might become so, and the hybrid hasn't tested any other charge. The valence-band top is the perfect cell's highest level, moved by r²SCAN's step from its k-point to the true top, and the gap of 4.9 eV is HSE06's by our DFT code.", "As the Fermi level rises through the gap, the defect's charge goes from +2 to 0, then −2. (+2/0) lies 2.71 eV above the valence-band top and 2.18 eV below the conduction-band bottom. It takes more than one electron at once (negative U), and there the charge +1 lies 0.14 eV higher. (0/−2) lies 4.37 eV above the valence-band top and 0.52 eV below the conduction-band bottom. It takes more than one electron at once, but there the charge −1 lies 0.02 eV higher, so near that a negative U isn't shown.", "Counting from the valence-band top, the study from r²SCAN's energies, in the same gap, has (+2/0) at 2.61 eV; (0/−1) at 4.35 eV; (−1/−2) at 4.37 eV.", "At a charge of +2, its nearest As (at first 1.85 Å away) moves about 0.25 Å outwards, its 3 nearest Li (at first 1.97 to 2.14 Å away) move about 0.35 Å outwards, and its nearest In (at first 2.15 Å away) moves about 0.1 Å outwards. At a charge of 0, its nearest As (at first 1.85 Å away) moves about 0.15 Å inwards, its 3 nearest Li (at first 1.97 to 2.14 Å away) move about 0.3 Å outwards, and its nearest In (at first 2.15 Å away) moves about 0.05 Å inwards. At a charge of −2, its nearest As (at first 1.85 Å away) moves about 0.05 Å outwards, its 3 nearest Li (at first 1.97 to 2.14 Å away) move about 0.2 Å outwards, and its nearest In (at first 2.15 Å away) moves about 0.45 Å inwards.", "In the study in r²SCAN, the last electron at a charge of −2 is bound hardly more deeply, if at all, than one that traps itself in the perfect crystal, which gains 0.70 eV with its self-interaction avoided. So it may belong or pass to the host, and that charge may not be stable. HSE06 often makes so wide a gap too narrow, by a few tenths of an eV or, in the widest, by over 2 eV, so levels may lie further from one edge or both than is given, and one just inside the true gap may be missed."]}, "run_times": {"this_property": ["Our DFT code, r²SCAN single point (12 atoms, 100 k-points): 17 s on 4 vCPUs (Intel Xeon).", "Our DFT code, HSE06 single point with band energies (12 atoms, 48 k-points, bands at 1 k-point): 2.2 min on 16 vCPUs (Intel Xeon).", "Our DFT code, r²SCAN single point with band energies (12 atoms, 192 k-points, bands at 4 k-points): 28 s on 4 vCPUs (Intel Xeon).", "Our DFT code, r²SCAN DFPT Γ-point phonons, permittivity and Born charges with their ground state (12 atoms, 100 k-points, further k-points of its own for the field's response): 37 s on 16 vCPUs (Intel Xeon).", "pydefect, finite-size charge corrections, 19 runs: 2 to 3 s each on 4 vCPUs, summing to 41 s.", "Its runs, timed or not, include those on the perfect crystal, and the semilocal search for the defect's structures."]}}